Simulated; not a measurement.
{"formula": "C14H18CuMo4N10O13", "space_group": "P-1", "property": "one free layer's structure and bands, and the energy to peel it off the crystal", "method": {"name": "r²SCAN+rVV10, with HSE06 for the gap that is marked so", "program": "dft", "known_error": "Layers with moments or a Hubbard U are all but untested against measurement, and in our tests of r²SCAN+rVV10 on others its exfoliation energies lay within the wide scatter of measurements for three crystals and 35% under the one measurement for a fourth, the gaps of 11 monolayers were on average a fifth narrower than tunnelling spectra give on a substrate (which itself narrows them), and the ionisation energies of three dichalcogenides were within 0.15 eV of the usual values on a substrate, so that with the narrow gaps their affinities came out 0.4 to 0.6 eV too large, while wide-gap BN's ionisation energy was 1.5 eV too small. Those tests were all without HSE06."}, "notes": ["Here k is in the reciprocal vectors of the layer's cell.", "The layer's values leave out spin–orbit coupling.", "The free layer keeps the order of spins that it has within the crystal, and no other was tried.", "The shortest contact between the crystal's layers is H–H.", "The layer was relaxed with about 14 Å of vacuum between its images, keeping its symmetry, and wasn't tested for distortions or unstable vibrations. Its cell is converged to about 0.3% by its stress, with any steps made between relaxations in fixed cells.", "The space group and the ground state are the bulk crystal's, as are the sizes of the errors in the later notes, though their warnings about the method hold for the layer too.", "The remaining notes are on the crystal's structure and ground state.", "r²SCAN binds monovalent Cu in oxides too weakly against divalent Cu and the metal, by about 0.1 eV for each Cu atom in our test against measurement. So it makes Cu₂O unstable against CuO and Cu, though the real one is stable.", "Without a U, the gap in r²SCAN+rVV10 of a compound with moments on an open d shell can be several times too narrow.", "r²SCAN+rVV10 can choose the wrong magnetic order, or give one to a crystal that really has none."], "caution": "Some of these results are doubtful; see the notes after them.", "values": {"exfoliation_energy_meV_per_Å2": 34.6, "exfoliation_energy_meV_per_atom": 35, "layer_band_gap_eV": 1.55, "layer_gap_is_direct": null, "layer_least_direct_gap_within_one_spin_eV": 1.56, "layer_least_direct_gap_at": "k = (0.5, 0)", "layer_band_gap_hse06_eV": 3.85, "layer_ionisation_energy_eV": 5.11, "layer_electron_affinity_eV": 3.56, "layer_magnetic_order": "ferromagnetic", "layer_net_moment_μB_per_formula_unit": 1.0, "layer_thickness_between_outermost_nuclei_Å": 14.95, "layer_strain_when_freed_percent": {"least": -2.9, "greatest": 0.0}, "layer_spacing_in_the_crystal_Å": 9.84, "shortest_contact_between_layers_Å": 2.24}, "structure": {"free_layer": {"layer_group_in_its_standard_setting": "p-1", "cell": {"a": 7.601, "b": 7.995, "gamma": 101.53}, "columns": ["element", "x", "y", "height_Å", "moment_within_its_sphere_μB"], "atoms": [["Cu", 0.0, 0.0, 0.0, 0.7], ["Mo", 0.835, 0.3484, -1.06, 0.0], ["Mo", 0.4091, 0.3201, -0.744, 0.0], ["Mo", 0.5909, 0.6799, 0.744, 0.0], ["Mo", 0.165, 0.6516, 1.06, 0.0], ["C", 0.2691, 0.712, -5.488, 0.0], ["C", 0.1626, 0.5366, -5.311, 0.0], ["C", 0.4213, 0.9836, -5.284, 0.0], ["C", 0.5051, 0.1543, -4.75, 0.0], ["C", 0.3072, 0.8484, -4.614, 0.0], ["C", 0.1412, 0.9453, -2.716, 0.0], ["C", 0.2829, 0.7415, -2.29, 0.0], ["C", 0.7171, 0.2585, 2.29, 0.0], ["C", 0.8588, 0.0547, 2.716, 0.0], ["C", 0.6928, 0.1516, 4.614, 0.0], ["C", 0.4949, 0.8457, 4.75, 0.0], ["C", 0.5787, 0.0164, 5.284, 0.0], ["C", 0.8374, 0.4634, 5.311, 0.0], ["C", 0.7309, 0.288, 5.488, 0.0], ["O", 0.8684, 0.4486, -2.563, 0.01], ["O", 0.3025, 0.3404, -2.228, 0.0], ["O", 0.5942, 0.212, -1.322, 0.0], ["O", 0.9425, 0.174, -1.202, 0.06], ["O", 0.7185, 0.8309, -0.265, 0.0], ["O", 0.6456, 0.477, -0.168, 0.01], ["O", 0.0, 0.5, 0.0, 0.0], ["O", 0.3544, 0.523, 0.168, 0.01], ["O", 0.2815, 0.1691, 0.265, 0.0], ["O", 0.0575, 0.826, 1.202, 0.06], ["O", 0.4058, 0.788, 1.322, 0.0], ["O", 0.6975, 0.6596, 2.228, 0.0], ["O", 0.1316, 0.5514, 2.563, 0.01], ["N", 0.3585, 0.7716, -6.61, 0.0], ["N", 0.4506, 0.9348, -6.52, 0.0], ["N", 0.2469, 0.8464, -3.281, 0.0], ["N", 0.1158, 0.9018, -1.46, 0.04], ["N", 0.2055, 0.7749, -1.186, 0.0], ["N", 0.7945, 0.2251, 1.186, 0.0], ["N", 0.8842, 0.0982, 1.46, 0.04], ["N", 0.7531, 0.1536, 3.281, 0.0], ["N", 0.5494, 0.0652, 6.52, 0.0], ["N", 0.6415, 0.2283, 6.61, 0.0], ["H", 0.3621, 0.7081, -7.474, 0.0], ["H", 0.0938, 0.489, -6.233, 0.0], ["H", 0.5783, 0.232, -5.543, 0.0], ["H", 0.2483, 0.4485, -5.011, 0.0], ["H", 0.0625, 0.5333, -4.524, 0.0], ["H", 0.4059, 0.2208, -4.326, 0.0], ["H", 0.5984, 0.1434, -3.938, 0.0], ["H", 0.0898, 0.0451, -3.212, 0.0], ["H", 0.3596, 0.643, -2.432, 0.0], ["H", 0.6404, 0.357, 2.432, 0.0], ["H", 0.9102, 0.9549, 3.212, 0.0], ["H", 0.4016, 0.8566, 3.938, 0.0], ["H", 0.5941, 0.7792, 4.326, 0.0], ["H", 0.9375, 0.4667, 4.524, 0.0], ["H", 0.7517, 0.5515, 5.011, 0.0], ["H", 0.4217, 0.768, 5.543, 0.0], ["H", 0.9062, 0.511, 6.233, 0.0], ["H", 0.6379, 0.2919, 7.474, 0.0]], "relaxed_in": "r²SCAN+rVV10"}, "bulk_crystal": {"cell": {"a": 7.653, "b": 8.137, "c": 10.301, "alpha": 72.91, "beta": 87.89, "gamma": 79.97}, "sites": [["Cu", "1a", 0, 0, 0], ["Mo", "2i", 0.1619, 0.388, 0.8981], ["Mo", "2i", 0.4124, 0.6521, 0.0719], ["C", "2i", 0.1338, 0.9576, 0.2781], ["C", "2i", 0.1451, 0.3032, 0.5282], ["C", "2i", 0.2321, 0.118, 0.5606], ["C", "2i", 0.2408, 0.1966, 0.2423], ["C", "2i", 0.2561, 0.0065, 0.4801], ["C", "2i", 0.3429, 0.8433, 0.5606], ["C", "2i", 0.3976, 0.6812, 0.5211], ["O", "1c", 0, 0.5, 0], ["O", "2i", 0.0566, 0.2188, 0.88], ["O", "2i", 0.1273, 0.5415, 0.7447], ["O", "2i", 0.2853, 0.8401, 0.9744], ["O", "2i", 0.3086, 0.5818, 0.2231], ["O", "2i", 0.3538, 0.4816, 0.9861], ["O", "2i", 0.3973, 0.2633, 0.8714], ["N", "2i", 0.1175, 0.0415, 0.1484], ["N", "2i", 0.1868, 0.1903, 0.1254], ["N", "2i", 0.2106, 0.0519, 0.3415], ["N", "2i", 0.3047, 0.0186, 0.6817], ["N", "2i", 0.371, 0.8523, 0.6847], ["H", "2i", 0.0273, 0.3257, 0.4643], ["H", "2i", 0.0962, 0.8328, 0.326], ["H", "2i", 0.1084, 0.3413, 0.6198], ["H", "2i", 0.2318, 0.3907, 0.4696], ["H", "2i", 0.2834, 0.6201, 0.5144], ["H", "2i", 0.3001, 0.2996, 0.2589], ["H", "2i", 0.3062, 0.0524, 0.769], ["H", "2i", 0.4616, 0.707, 0.4221], ["H", "2i", 0.4879, 0.5874, 0.5977]], "relaxed_in": "r²SCAN+rVV10", "starting_structure": "a measured one from the Crystallography Open Database"}}, "ground_state": {"method": "r²SCAN+rVV10", "program": "dft", "energy_above_hull_meV_per_atom": 195, "magnetic_order": "ferromagnetic", "kind_of_order_is_decided_in_this_method": false}, "notes_on_the_results": {"notes": ["The layer changes its shape when it's freed, with atoms moving by up to 1.2 Å.", "The layer's gap comes out indirect, with its valence top at k = (0, 0.5) and its conduction bottom at k = (0.5, 0), but by under 0.1 eV, too little for the method to settle.", "In HSE06, by the DFT code, at the same positions and without spin–orbit coupling, the layer's gap is 3.85 eV. The crystal's gap in HSE06 is 3.12 eV.", "The remaining notes are on the crystal's structure and ground state.", "The magnetic order is undecided, since the lowest states are too close to rank with confidence. The spins lie 7.7 Å or more apart and hardly couple, so they would be paramagnetic at all but the lowest temperatures.", "The gap depends on the order: in r²SCAN+rVV10 and on the same k-points, another state, with opposed spins and no net moment, has a gap that is 0.06 eV wider."]}, "run_times": {"this_property": ["r²SCAN+rVV10 single point, 5 runs (60 atoms, spin-polarised): from 22 s (3×3×3 k-mesh) to 53 s (9 k-points, cell with vacuum) on 16 vCPUs (AMD EPYC), summing to 2.9 min.", "r²SCAN+rVV10 relaxation in a fixed cell, 6 runs (60 atoms, 9 k-points, spin-polarised, cell with vacuum): from 1.8 min (13 steps) to 3.0 min (22 steps) on 16 vCPUs (AMD EPYC), summing to 15 min.", "r²SCAN+rVV10 single point with band energies, 2 runs (60 atoms, 9 k-points, spin-polarised, cell with vacuum): 93 s (bands at 28 k-points) and 2.0 min (bands at 42 k-points) on 16 vCPUs (AMD EPYC).", "HSE06 single point with band energies, 2 runs (60 atoms, bands at 2 k-points, spin-polarised): 74 s (18 k-points) and 2.2 min (9 k-points, cell with vacuum) on 32 vCPUs (AMD EPYC).", "Together these used 7.5 vCPU-hours."]}}